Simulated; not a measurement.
{"formula": "Fe3Ni6Rh", "space_group": "P2_1/m", "property": "magnetic ground state among collinear orders", "method": {"name": "r²SCAN", "program": "dft", "known_error": "On metals of V to Ni other than oxides and halides in our tests, it told rightly whether a magnet has a net moment or is an antiferromagnet in 82 of 96, made strong magnets' net moments 14% too large on average, and gave moments to 13 of 22 that have no magnetic order. Its competing phases and elements may have used any of our builds. Put on one zero, their energies agreed within 0.13 meV per atom in nine of ten, but about one magnetic run in fifty ended in another state."}, "notes": ["The moments are spins alone, and a site's is that within a sphere whose radius is about 0.4 of its atom's shortest bond.", "A label such as Fe1 counts that element's sites, in the structure's order.", "Moments that are too large can reverse the polarisation's sign, as they do in iron.", "r²SCAN puts the magnetic metals Cr, Fe and Co too low in energy beside many of their compounds, so one that has been made can seem unstable, most of all where that element is among its competing phases.", "In our tests r²SCAN made most magnetic metals' net moments too large, a few by over half. A weak moment can be several times too large, and even a large one may not be real."], "caution": "Some of these results are doubtful; see the notes after them.", "structure": {"cell": {"a": 6.703, "b": 4.099, "c": 8.745, "beta": 109.2}, "sites": [["Fe", "2e", 0.0905, 0.25, 0.2284], ["Fe", "2e", 0.2986, 0.25, 0.0305], ["Fe", "2e", 0.6936, 0.25, 0.6332], ["Ni", "2e", 0.1077, 0.25, 0.741], ["Ni", "2e", 0.3085, 0.25, 0.5368], ["Ni", "2e", 0.4929, 0.25, 0.3271], ["Ni", "2e", 0.4993, 0.25, 0.8317], ["Ni", "2e", 0.6916, 0.25, 0.1298], ["Ni", "2e", 0.8952, 0.25, 0.9333], ["Rh", "2e", 0.8932, 0.25, 0.4297]], "relaxed_in": "r²SCAN", "starting_structure": "a calculated one from the Alexandria database"}, "values": {"magnetic_order": "ferromagnetic", "kind_of_order_is_decided_in_this_method": true, "net_moment_μB_per_formula_unit": 14.32, "magnetisation_T": 1.47, "site_moments_μB": {"Fe1": 3.06, "Fe2": 3.12, "Fe3": 3.08, "Ni1": 0.87, "Ni2": 0.86, "Ni3": 0.86, "Ni4": 0.81, "Ni5": 0.84, "Ni6": 0.81, "Rh": 0.84}, "spin_polarisation_at_fermi_level_percent": -56, "list_of_orders": [{"order": "parallel spins", "energy_meV_per_magnetic_atom": 0}, {"order": "spins opposed in none of the Fe1–Fe2 pairs at 2.56 Å, none at 3.50 Å, all of the Fe3–Fe3 pairs at 3.52 Å and none of the Fe2–Fe2 pairs at 3.57 Å", "energy_meV_per_magnetic_atom": 44}, {"order": "spins opposed in none of the Fe1–Fe2 pairs at 2.56 Å, all at 3.50 Å, none of the Fe3–Fe3 pairs at 3.52 Å and none of the Fe2–Fe2 pairs at 3.57 Å", "energy_meV_per_magnetic_atom": 71}, {"order": "spins opposed in all of the Fe1–Fe2 pairs at 2.56 Å, none at 3.50 Å, none of the Fe3–Fe3 pairs at 3.52 Å and none of the Fe2–Fe2 pairs at 3.57 Å", "energy_meV_per_magnetic_atom": 75}]}, "ground_state": {"method": "r²SCAN", "program": "dft", "energy_above_hull_meV_per_atom": 78}, "notes_on_the_results": {"notes": ["By their coarse meshes of k-points, the list's energies can be several meV off.", "The polarisation is averaged over about 0.1 eV, and is negative since it favours the minority spin.", "This is the lowest state found from 37 collinear starts. The list's distances and energies, per Fe or Ni atom, are from rougher runs with fewer k-points, on the structure relaxed from parallel spins. With the two compared states relaxed and with the full k-points, the best other state lies 42 meV per Fe or Ni atom higher. The list leaves out further states, from +73 up.", "The ground state leaves out spin–orbit coupling, which is strong on Rh, and can change or remove the moments, and with them the order and any gap."]}}